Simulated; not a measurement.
{"formula": "BaMg2Sb2", "space_group": "Pnma", "property": "Bader charges", "method": {"name": "r²SCAN+rVV10, with Bader's analysis of the density", "program": "our DFT code", "known_error": "In our tests on over 100 crystals, our DFT code's and VASP's mean charges of an element differed by 0.01 e in the median, and by about 0.3 e at most, in perchlorates, where our DFT code's match a calculation with all the electrons."}, "notes": ["A Bader charge is not an oxidation state: in a salt it's usually smaller, and in an alloy it also counts how the atoms share the space.", "Our own script averages the atoms' charges, and gives any maximum of the density on a bond between two like atoms of a non-metal or metalloid to those atoms.", "The values leave out spin–orbit coupling.", "The remaining notes are on the crystal's structure and ground state.", "Without spin–orbit coupling, a narrow gap in r²SCAN+rVV10 of a compound of Sb, Te, Hg or Tl can be too wide as well as too narrow.", "With spin–orbit coupling a gap in r²SCAN+rVV10 is usually too narrow, so it needn't be nearer the real one than the gap without."], "values": {"mean_charges_e": {"Ba": 1.36, "Mg": 1.54, "Sb": -2.22}, "mean_basin_volumes_Å3": {"Ba": 30.7, "Mg": 7.6, "Sb": 55.4}}, "structure": {"cell": {"a": 11.249, "b": 4.649, "c": 11.995}, "sites": [["Ba", "4c", 0.248, 0.25, 0.1843], ["Mg", "4c", 0.4125, 0.25, 0.4516], ["Mg", "4c", 0.4524, 0.25, 0.8992], ["Sb", "4c", 0.0162, 0.25, 0.8295], ["Sb", "4c", 0.1654, 0.25, 0.4716]], "relaxed_in": "r²SCAN+rVV10", "starting_structure": "a guess, made by putting other elements into another crystal's structure, and relaxing or resizing it with learned potentials"}, "ground_state": {"method": "r²SCAN+rVV10", "program": "our DFT code", "energy_above_hull_meV_per_atom": 40, "magnetic_order": "none"}, "notes_on_the_results": {"notes": ["The remaining notes are on the crystal's structure and ground state.", "The crystal lies 40 meV per atom above another structure of this formula, a measured one (COD 7221202) in space group P-3m1."]}, "run_times": {"this_property": ["Our DFT code, r²SCAN+rVV10 single point with Bader charges (20 atoms, 72 k-points): 20 s on 16 vCPUs (Intel Xeon)."]}}